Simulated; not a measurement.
{"property": "capture of carriers at a defect's level", "host": "α-Al₂O₃", "formula": "Al2O3", "space_group": "R-3c", "defect": "Ca on a site of Al next to La on a site of Al", "symbol": "Ca_Al–La_Al", "level": "(0/-1)", "series": ["Capture at the levels of Ca_Al–La_Al in α-Al₂O₃", "Capture at the (0/-1) level of Ca_Al in α-Al₂O₃, alone and with a neighbouring defect", "Capture at the (0/-1) level of La_Al in α-Al₂O₃, alone and with a neighbouring defect"], "method": "Every value is calculated by DFT, and not measured, in our plane-wave PAW DFT code. Each is under its method's name: the screened hybrid HSE06; DD-r²SCAN, which is r²SCAN with a share of 1/ε∞ = 0.322 of unscreened exact exchange; the middle-range hybrid HISS; or plain r²SCAN, whose gap is too narrow. The cell has 190 sites, on r²SCAN's lattice, with one mean-value k-point and smooth cutoffs centred on 510 eV (HSE06 and HISS) and 540 eV (DD-r²SCAN and r²SCAN). Each charge's start came from a search of many sites, shapes and spins in r²SCAN and HSE06, on an earlier build. HSE06 relaxed those starts. To find two states that a downhill path joins, one charge's structure is then given the other charge and relaxed. Each method relaxed both states at those spins, and followed each along the line through the minima, with closed shells kept unpolarised. Lower electronic states were searched for at both minima's structures, and not at the other points. The points take a looser SCF tolerance than the default, which moved a test's energy by under 0.2 meV. Where the carrier leaves its orbital on the defect, the difference of the two curves is extended as a straight line. Levels have Kumagai and Oba's correction (Phys. Rev. B 89, 195205), and count from that method's own band edges. The ions beyond the cell are added, as a second vibration that a point charge displaces, to the relaxation energies, Huang–Rhys factors, light, barriers and cross-sections. Cross-sections follow Alkauskas, Yan and Van de Walle (Phys. Rev. B 90, 075202), on each method's anharmonic curves. All take HSE06's electron–phonon coupling with the bands within 26 meV of the edge, uncorrected for the cell's charge, and a point charge's Sommerfeld factor at HSE06's harmonic mean mass. That analysis is by our own code. There is no spin–orbit coupling, dispersion term, vibrational entropy or narrowing of the gap by vibrations.", "lab_check": {"result": "This kind missed most of the marks that were set before it was compared with measurements. Only its levels passed. The figures are HSE06's, mostly for Si, Ge and GaN, and no gate oxide or silicon nitride was checked.", "levels": "Passed in HSE06 and DD-r²SCAN, and missed in the other two. 55 of 57 were found, and missed by 0.13 eV on average (10% of the gap), and by up to 0.67. DD-r²SCAN's missed by 0.13, HISS's by 0.18 and r²SCAN's by 0.28. Differences within a host missed by 0.14 eV, which is 90% of their mean size, though those over 0.2 eV had the right sign in 93% of pairs. The only three in oxides (Ga₂O₃ and ZnO) were all about 0.4 eV too shallow (34 to 71% of their depth). HSE06's gaps of GaN and AlN are 8% too narrow, and the other hybrids' 5 to 16% too wide. Oxides' gaps may be further off.", "relaxation_energies": "Missed. 20 were too large by 0.17 eV on average (53% of the measured mean), as an offset and not a factor, and the other hybrids' were larger still. In GaN about 0.07 eV of that comes from how the measured ones are defined. Changes within a host were good to 28%, and those over 0.1 eV had the right sign in 96% of pairs. Ten phonon energies were 37% too low, largely as they leave out the ions beyond the cell.", "light": "Missed. All 16 energies were too low, by 0.45 eV on average (17%; DD-r²SCAN's missed by 12% and HISS's by 11%) and by up to 1.3 in ZnO, though changes over 0.2 eV within a host all had the right sign. Ten widths in GaN were within 11% on average, but their order was unreliable.", "cross_sections": "Missed badly. 30 of 44 got a value. The 16 that release under three times their relaxation energy were off by a median factor of 10, and by up to 10⁵. The other 14 were off by a median factor of about 6,000, and by up to 10¹⁰ or more, nearly all too low, as were all 7 at attractive centres.", "barriers": "Missed. The cross-sections' own had a value for only 11, which missed by 0.02 eV on average, or as much as their size. Of the 16 classical barriers on the curves, 8 were under 0.1 eV, and the rest were 0.12 to 2.3 eV. So a high barrier or a small cross-section here doesn't show that the real capture is slow."}, "known_error": "A random sample, of 69 levels of 25 defects, was repeated in HSE06 in a cell about twice as large, at one k-point. In gaps over 2 eV the levels moved by 0.3% of the gap on average, the relaxation energies by 1.5% of their mean and the barriers by 5% of theirs. In narrower gaps those were 1.3%, 7% and 27%, the last mostly in a few cases. Cross-sections typically moved under twofold, but at worst by over 10⁵ (in Ge). By the later, fuller set of those repeats, about one in nine distances between the minima, and one in seven Huang–Rhys factors, moved by 10% or more. Searching 26 crossings in all coordinates changed their barriers by about 20% of their mean, and lowered 5 by over 0.1 eV. In a small cell, VASP's HSE06 repeated 172 sums of the two relaxation energies to 0.3% of their mean in the wider gaps, and to 0.5% in the narrower. In one more it ended in another electronic state, and was 55% higher. A barrier that rests on an extended curve is rough. Searching 61 defects again, with three times the random moves, found a lower state at 7 of their 183 stable charges (4%).", "definitions": "Q is the mass-weighted distance along the straight line from the higher charge's minimum (x = 0) to the lower's (x = 1). A charge's relaxation energy is its energy at the other's structure above its own minimum. Its phonon energy is from the cell's curvature along Q about that minimum, and its Huang–Rhys factor counts the phonons in its relaxation. A barrier on the curves is the least classical energy at which the two states meet, with the carrier at its band's edge. Tunnelling or a crossing off the line can make a real activation energy far lower, and a repulsive centre's field adds to it. Marcus's is (released − λ)²/4λ, for the mean relaxation energy λ, where the two are within twofold. A capture is inverted if it releases more than the final charge's relaxation energy. Light's energies are vertical ones, between the level and that band's edge. They're given where they lie in the gap and both charges keep the carrier on the defect, and don't show that it glows. A width is at half height, for a Gaussian. It takes one vibration along the line for all those in the cell, and so is narrower than they would give wherever soft and stiff ones both take part. A cross-section is for direct capture by many phonons alone, into one final structure, and is the coefficient over √(3kT/m), with the density-of-states mass. It leaves out capture through excited or hydrogen-like states, other vibrations, Auger capture and light, so a real one can be far larger. The carrier is taken to be in its band, though many oxides trap holes by themselves. A host's atom between the sites, with an empty site beside it, has sometimes just swung aside by about 1 Å, with its bonds whole. A small v is a vacancy.", "notes_with_values_in_HSE06_unless_they_name_another_method": ["Some of these results are doubtful; see the notes after them."], "band_gap_eV": {"HSE06": 8.11, "DD-r²SCAN": 10.15, "HISS": 9.45, "r²SCAN": 7.15}, "level_above_valence_band_eV": {"HSE06": 1.53, "DD-r²SCAN": 2.46, "HISS": 1.92, "r²SCAN": 0.98}, "distance_between_the_minima_u½Å": {"HSE06": 2.02, "DD-r²SCAN": 2.14, "HISS": 2.14, "r²SCAN": 1.51}, "longest_move_of_an_atom_Å": {"HSE06": 0.18, "DD-r²SCAN": 0.2, "HISS": 0.2, "r²SCAN": 0.13}, "part_of_each_relaxation_energy_from_ions_beyond_the_cell_eV": 0.39, "states": [{"charge": 0, "net_spin_μB": 1, "structure_in_HSE06": "One Ca lies 0.46 Å from a 6-fold site of Al, with 6 O at 2.03 to 2.47 Å. One La lies 0.58 Å from a 6-fold site of Al, with 10 O at 2.14 to 2.99 Å. Those two atoms are 3.38 Å apart.", "relaxation_energy_eV": {"HSE06": 1.02, "DD-r²SCAN": 1.29, "HISS": 1.27, "r²SCAN": 0.72}, "phonon_energy_meV": {"HSE06": 40, "DD-r²SCAN": 44, "HISS": 44, "r²SCAN": 36}, "Huang_Rhys_factor": {"HSE06": 19.0, "DD-r²SCAN": 24.0, "HISS": 24.0, "r²SCAN": 13.0}}, {"charge": -1, "net_spin_μB": 0, "structure_in_HSE06": "One Ca lies on a 6-fold site of Al, with 6 O at 2.05 to 2.34 Å. One La lies 0.56 Å from a 6-fold site of Al, with 10 O at 2.12 to 3.04 Å. Those two atoms are 3.35 Å apart.", "relaxation_energy_eV": {"HSE06": 1.55, "DD-r²SCAN": 1.8, "HISS": 1.81, "r²SCAN": 1.0}, "phonon_energy_meV": {"HSE06": 49, "DD-r²SCAN": 52, "HISS": 52, "r²SCAN": 48}, "Huang_Rhys_factor": {"HSE06": 27.0, "DD-r²SCAN": 31.0, "HISS": 31.0, "r²SCAN": 16.0}}], "electron_capture": {"reaction": "Ca_Al–La_Al(0) + e⁻ → Ca_Al–La_Al(-1)", "centre": "neutral", "energy_released_eV": {"HSE06": 6.59, "DD-r²SCAN": 7.69, "HISS": 7.53, "r²SCAN": 6.17}, "barrier_on_the_curves_eV": {"HSE06": "over 2.5", "DD-r²SCAN": "over 2.5", "HISS": "over 2.5", "r²SCAN": "over 2.5"}, "Marcus's_barrier_eV": {"HSE06": "over 2.5", "DD-r²SCAN": "over 2.5", "HISS": "over 2.5", "r²SCAN": "over 2.5"}, "emitted_light_eV": {"HSE06": 5.04, "DD-r²SCAN": 5.89, "HISS": 5.72, "r²SCAN": 5.17}, "its_width_at_0_K_eV": {"HSE06": 0.78, "DD-r²SCAN": 0.83, "HISS": 0.84, "r²SCAN": 0.66}, "absorbed_light_that_frees_the_carrier_eV": {"HSE06": 7.61, "DD-r²SCAN": 8.98, "HISS": 8.79, "r²SCAN": 6.89}, "doubts_on_the_cross_section": "In HSE06 the capture releases over three times its relaxation energy, where one vibration gives far too little, and other routes usually take over.", "direct_multiphonon_cross_section_at_300_K_cm²": {"HSE06": "under 1e-24", "DD-r²SCAN": "under 1e-24", "HISS": "under 1e-24", "r²SCAN": "under 1e-24"}, "in_HSE06": {"coupling_eV_per_u½Å": 0.0062, "coupling_taken_at": "Ca_Al–La_Al(-1)", "Sommerfeld_factor_at_300_K": 1.0}}, "hole_capture": {"reaction": "Ca_Al–La_Al(-1) + h⁺ → Ca_Al–La_Al(0)", "centre": "attractive", "energy_released_eV": {"HSE06": 1.53, "DD-r²SCAN": 2.46, "HISS": 1.92, "r²SCAN": 0.98}, "barrier_rests_on_an_extended_curve_in": "r²SCAN", "barrier_on_the_curves_eV": {"DD-r²SCAN": "not found, as the level stops moving", "r²SCAN": 0.03}, "Marcus's_barrier_eV": {"HSE06": 0.01, "DD-r²SCAN": 0.14, "HISS": 0.02, "r²SCAN": 0.0}, "emitted_light_eV": {"HSE06": 0.51, "DD-r²SCAN": 1.17, "HISS": 0.65, "r²SCAN": 0.26}, "its_width_at_0_K_eV": {"DD-r²SCAN": 0.59}, "absorbed_light_that_frees_the_carrier_eV": {"HSE06": 3.07, "DD-r²SCAN": 4.26, "HISS": 3.73, "r²SCAN": 1.98}, "doubts_on_the_cross_section": "With the coupling at Ca_Al–La_Al(-1) instead, HSE06 gives 5.4e-17 cm². A value over 2.0e-14 cm² passes what s-wave scattering allows at 300 K, so it only shows that the capture is very fast.", "direct_multiphonon_cross_section_at_300_K_cm²": {"HSE06": 8.3e-14, "HISS": 3.9e-14, "r²SCAN": 1.9e-13}, "its_range_among_the_hybrids_in_decades": 0.3, "in_HSE06": {"coupling_eV_per_u½Å": 0.053, "coupling_taken_at": "Ca_Al–La_Al(0)", "Sommerfeld_factor_at_300_K": 15.0, "coefficient_at_300_K_cm³_per_s": 6.6e-07, "cross_section_cm²": {"150 K": 1.5e-13, "450 K": 6.5e-14}, "its_activation_energy_near_300_K_eV": -0.02}}, "agreement_between_methods": {"the_level_lies": {"in the gap's lower half": "HSE06, DD-r²SCAN, HISS and r²SCAN"}, "the_lower_barrier_on_the_curves_is": {"the hole's": "HSE06, HISS and r²SCAN"}, "the_electron's_capture_is": {"inverted": "HSE06, DD-r²SCAN, HISS and r²SCAN"}, "the_hole's_capture_is": {"inverted": "HSE06, DD-r²SCAN, HISS and r²SCAN"}, "range_of_λ_among_the_hybrids_as_percent_of_its_mean": 18}, "atoms_in_HSE06": {"orbital_that_takes_the_carrier": "By Löwdin's projections at x = 0.5 and one k-point, which can make like atoms differ, it has 36% on O8 (mostly p), 35% on O6 (mostly p) and 7% on La1 (mostly p), and 4% on the half of the atoms that is furthest from the defect.", "bonds_and_near_distances_that_change_most_Å_from_0_to_-1": ["O6–O8 2.14 → 2.40", "O10–Ca1 2.930 → 3.131", "O12–Ca1 2.991 → 3.159", "Al1–O8 1.944 → 1.798", "O11–Ca1 2.964 → 3.107", "O8–Ca1 2.469 → 2.338", "O6–Al2 1.867 → 1.783"], "columns": "atom | place at x = 0, in Å from the defect's middle | move to x = 1, in Å | moments at x = 0 and 1, in μB | Bader charges likewise", "nearest_atoms": ["Ca1 | 1.17 -0.66 1.03 | 0.00 -0.05 -0.18 | 0.00 0.00 | 1.53 1.53", "La1 | -1.17 0.66 -1.03 | -0.05 0.05 0.00 | 0.04 0.00 | 2.12 2.09", "O1 | 3.15 -0.77 1.45 | -0.02 0.00 0.00 | 0.00 0.00 | -1.67 -1.68", "O2 | 0.19 1.15 1.35 | 0.03 -0.03 0.02 | 0.00 0.00 | -1.67 -1.67", "O3 | 0.02 -2.33 1.50 | 0.00 0.01 0.00 | 0.00 0.00 | -1.68 -1.68", "O4 | -0.34 2.61 -0.74 | 0.03 0.03 0.01 | 0.01 0.00 | -1.62 -1.64", "O5 | -3.30 0.65 -0.74 | -0.05 -0.01 0.01 | 0.00 0.00 | -1.63 -1.64", "O6 | -0.04 -1.20 -0.78 | -0.16 0.05 -0.07 | 0.38 0.00 | -1.27 -1.57", "O7 | 1.81 0.69 -0.83 | 0.01 0.03 -0.01 | 0.00 0.00 | -1.68 -1.69", "O8 | 1.95 -2.00 -0.89 | 0.10 0.00 0.01 | 0.44 0.00 | -1.31 -1.69", "O9 | -1.97 2.07 -2.96 | 0.00 0.02 -0.02 | 0.01 0.00 | -1.67 -1.68", "O10 | 2.00 0.72 3.48 | 0.01 0.01 0.03 | 0.00 0.00 | -1.72 -1.72", "Al1 | 3.60 -2.02 0.13 | -0.02 -0.01 -0.07 | 0.01 0.00 | 2.59 2.59", "O11 | 1.84 -2.11 3.52 | 0.00 -0.01 0.01 | 0.00 0.00 | -1.72 -1.73", "O12 | -0.51 -0.53 3.50 | -0.01 0.00 0.02 | 0.00 0.00 | -1.73 -1.73", "Al2 | -1.28 -2.22 0.16 | 0.01 0.04 -0.04 | 0.01 0.00 | 2.59 2.59"]}, "curves_in_HSE06": {"columns": "x | Q in u½Å | the cell's energy in eV above its own minimum, of Ca_Al–La_Al(0) | of Ca_Al–La_Al(-1). Brackets mark a point that the curve leaves out, as one charge's electrons are changing their state there or before it, and a dash one that wasn't obtained.", "points": ["-1.67 | -3.37 | 2.621 | 8.322", "-1.26 | -2.53 | 1.417 | 5.895", "-0.85 | -1.71 | 0.616 | 3.927", "-0.44 | -0.88 | 0.157 | 2.373", "0.00 | 0.00 | 0.000 | 1.152", "0.25 | 0.50 | 0.047 | 0.651", "0.50 | 1.01 | 0.179 | 0.291", "0.75 | 1.51 | 0.378 | 0.073", "1.00 | 2.02 | 0.626 | 0.000", "1.35 | 2.72 | 1.043 | 0.144", "1.71 | 3.44 | (1.588) | 0.608", "2.06 | 4.16 | – | 1.410", "2.43 | 4.90 | – | 2.614"]}, "host_crystal": {"primitive_cell_Å": ["-4.7596 0.0000 0.0000", "2.3798 -4.1219 0.0000", "-2.3798 1.3740 4.3321"], "supercell_matrix": [[-2, -3, -1], [0, 2, -1], [3, 0, -1]], "nearest_image_Å": 12.7, "means_over_directions_in_r²SCAN": {"optical_permittivity": 3.1, "static_permittivity": 10.1, "mean_longitudinal_optical_phonon_meV": 108}, "masses_of_one_band_and_valley_in_HSE06": {"electron": {"density_of_states": 0.38, "harmonic_mean": 0.38}, "hole": {"density_of_states": 2.1, "harmonic_mean": 0.9}}}, "notes_on_the_results": {"notes_with_values_in_HSE06_unless_they_name_another_method": ["In DD-r²SCAN the level stops moving along the line before it reaches the valence band. An excited state, which an extended curve may follow, or other motions could still take it there, so this doesn't show that holes are captured slowly."]}, "run_times": ["HSE06 relaxation and search for lower electronic states in our DFT code, 3 runs (190 atoms): 21 to 28 s each on one H100.", "HSE06 in our DFT code: both charges' relaxations, the points of both curves, and the searches for lower electronic states (190 atoms): 147 s on one H100.", "HSE06 relaxation of the perfect supercell, and band edges in the primitive cell, in our DFT code (190 atoms): 22 s on one H200.", "HSE06 electron–phonon couplings with the band edges in our DFT code (190 atoms): 121 s on one H100.", "DD-r²SCAN in our DFT code: both charges' relaxations, the points of both curves, and the searches for lower electronic states (190 atoms): 200 s on one H100.", "DD-r²SCAN relaxation of the perfect supercell, and band edges in the primitive cell, in our DFT code (190 atoms): 14 s on one H200.", "HISS in our DFT code: both charges' relaxations, the points of both curves, and the searches for lower electronic states (190 atoms): 199 s on one H100.", "HISS relaxation of the perfect supercell, and band edges in the primitive cell, in our DFT code (190 atoms): 28 s on one H200.", "r²SCAN in our DFT code: both charges' relaxations, the points of both curves, and the searches for lower electronic states (190 atoms): 752 s on 32 vCPUs (AMD EPYC 9755).", "r²SCAN relaxation of the perfect supercell, and band edges in the primitive cell, in our DFT code (190 atoms): 12 s on 32 vCPUs (AMD EPYC)."]}